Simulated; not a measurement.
{"formula": "C38H34Br2P2Pd", "space_group": "P-1", "property": "band gap", "method": {"name": "HSE06, without phonons or spin–orbit coupling, but for the values that name the coupling", "program": "dft", "known_error": ""}, "notes": ["Coordinates of k are in the reciprocal axes of the conventional cell."], "structure": {"cell": {"a": 9.877, "b": 9.891, "c": 10.226, "alpha": 70.89, "beta": 68.36, "gamma": 60.48}, "sites": [["Pd", "1a", 0, 0, 0], ["C", "2i", -0.0048, 0.3095, 0.417], ["C", "2i", 0.0109, 0.1096, 0.6324], ["C", "2i", 0.055, 0.8035, 0.4834], ["C", "2i", 0.078, 0.597, 0.7074], ["C", "2i", 0.1146, 0.3315, 0.4374], ["C", "2i", 0.1317, 0.1315, 0.651], ["C", "2i", 0.1829, 0.2433, 0.5527], ["C", "2i", 0.3041, 0.1866, 0.8913], ["C", "2i", 0.356, 0.0704, 0.8124], ["C", "2i", 0.3535, 0.8198, 0.7392], ["C", "2i", 0.3745, 0.8006, 0.603], ["C", "2i", 0.3718, 0.9577, 0.2438], ["C", "2i", 0.413, 0.2315, 0.9004], ["C", "2i", 0.4247, 0.4653, 0.354], ["C", "2i", 0.4243, 0.8417, 0.1657], ["C", "2i", 0.4457, 0.6946, 0.8284], ["C", "2i", 0.4443, 0.4468, 0.2179], ["C", "2i", 0.485, 0.6586, 0.5564], ["C", "2i", 0.4806, 1.0003, 0.2563], ["P", "2i", 0.2163, 0.0059, 0.8013], ["H", "2i", 0.0459, 0.4978, 0.7612], ["H", "2i", 0.0306, 0.9766, 0.2906], ["H", "2i", 0.0381, 0.6704, 0.7863], ["H", "2i", 0.1479, 0.8222, 0.4972], ["H", "2i", 0.1538, 0.4199, 0.3627], ["H", "2i", 0.2091, 0.5516, 0.6737], ["H", "2i", 0.1784, 0.2419, 0.9459], ["H", "2i", 0.2756, 0.2627, 0.5659], ["H", "2i", 0.2452, 1.0173, 0.2953], ["H", "2i", 0.3076, 0.898, 0.5314], ["H", "2i", 0.3364, 0.5755, 0.3902], ["H", "2i", 0.3696, 0.3232, 0.9608], ["H", "2i", 0.3384, 0.8096, 0.156], ["H", "2i", 0.3706, 0.5418, 0.1493], ["H", "2i", 0.4326, 0.7094, 0.9334], ["H", "2i", 0.4365, 0.0901, 0.3186], ["H", "2i", 0.5024, 0.6472, 0.4488], ["Br", "2i", 0.1056, 0.7117, 0.045]], "relaxed_in": "r²SCAN+rVV10", "starting_structure": "a measured one from the Crystallography Open Database"}, "values": {"band_gap_eV": 3.4, "gap_type": "indirect, but nearly direct", "valence_top_at": "zone-boundary point k = (0.5, 0, 0)", "conduction_bottom_at": "Γ", "least_direct_gap_eV": 3.42, "least_direct_gap_at": "Γ", "band_gap_with_spin_orbit_eV": 3.31}, "ground_state": {"method": "r²SCAN+rVV10", "program": "dft", "energy_above_hull_meV_per_atom": 151, "band_gap_eV": 2.44, "magnetic_order": "none"}, "notes_on_the_results": {"notes": ["The gap with spin–orbit coupling is HSE06's, less the 0.09 eV that the coupling takes from the gap in r²SCAN on this structure."]}, "run_times": {"this_property": ["HSE06 single point with band energies (77 atoms, 12 k-points, bands at 6 k-points): 32 s on 32 vCPUs (AMD EPYC).", "r²SCAN single point, 2 runs (77 atoms): 25 s (18 k-points) and 45 s (60 k-points) on 16 vCPUs (Intel Xeon).", "r²SCAN single point with band energies, 2 runs (77 atoms, 18 k-points): 33 s (bands at 14 k-points) and 42 s (bands at 68 k-points) on 16 vCPUs (Intel Xeon).", "r²SCAN+SOC single point with band energies (77 atoms, 18 k-points, with a search for the band edges over many further k-points): 58 s on 16 vCPUs (Intel Xeon).", "Together these used 71 vCPU-minutes.", "Of these, the runs added for a study of the band edges with spin–orbit coupling (methods run: r²SCAN, r²SCAN+SOC) used 54 vCPU-minutes.", "A calculation may also rest on runs that weren't added for it."]}}